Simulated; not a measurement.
{"step": "CoCp(CO)2* + H* → Co(CO)2* + CpH*", "abbreviations": {"CpH": "cyclopentadiene, C5H6", "Cp": "cyclopentadienyl, C5H5"}, "face": "CoSi₂(111)", "about": "Part of a network of reactions for the thermal atomic layer deposition of CoSi2 on itself. The slab was cut from the crystal at rev-vdW-DF2's lattice (a = 5.349 Å), and is 10.7 Å thick, with its lowest 50% of atoms held and Si outermost. In rev-vdW-DF2 it had the lowest surface energy of 18 endings of 9 low-index faces that aren't polar, each in its smallest cell, at chemical potentials midway between those of the film's equilibria with its two neighbouring solids. In rev-vdW-DF2's tests of this slab with Cl, CO and an adatom, a finer k-mesh than the energies' moved an energy of adsorption by up to 0.02 eV (1.6%), a wider cell (where the site was the same) by 0.01 eV (1.2%), and more held layers by 0.09 eV (7.5%), where the percentages are of those energies' mean size.", "method": "Plane-wave PAW DFT in our DFT code. rev-vdW-DF2 made the structures and vibrations, from starts that learned potentials proposed, and r²SCAN+rVV10, optB88-vdW and RPBE are single points on those structures. optB88-vdW is close kin to rev-vdW-DF2, so their agreement shows little, and RPBE has no dispersion, so it binds large fragments too weakly. A star marks what is adsorbed. Each fragment is alone in its cell on a clean face, where a film that grows is crowded and rough. Energies are electronic, with no zero-point energy unless they say so. The slab is Co48Si96, with its lowest 72 atoms held, in a cell of 1.49 nm² by 30 Å, with a dipole correction. Its k-mesh is 2×2 shifted for structures and 3×3 shifted for energies, which are extrapolated from a Gaussian smearing of 0.2 eV. Each energy had a search for lower electronic states. rev-vdW-DF2's also tested for a magnet, and the other methods have spin only where it found one. Wavenumbers are with the slab held still, so by the reduced mass the stretch of a bond to one of its atoms is too low, by up to about half where that atom is much the lighter. Reactants and products are each at their lowest found, and apart, from runs that aren't among those timed here. For a metal complex that any cycle doses, a whole silane, H2, O2, O3 and N2O, that is only among the forms in which it lands from the gas. Atoms count as bonded within 1.22 times the sum of their covalent radii plus 0.1 Å, and hollows of different stacking aren't told apart.", "search": "The learned potential PET-MAD began 64 scans, and refined the lowest, which it also tried at 24 other places. Another learned potential climbed from 32 copies of the lowest tops. DFT tried 2 of the lowest paths, and a lower one may exist. Moves between sites and conformers are taken to be faster than the step. One calculator jumped between all these structures, which is the likely cause of any warning on its trajectory's energy.", "known_errors": ["Against 15 barriers of small molecules on Ru, Rh, Ir and NiAl, derived from measurements (three are those of functionals that match molecular beams, one of them RPBE), the mean absolute error was 0.41 eV (46% of the mean size) in rev-vdW-DF2, 0.50 (55%) in r²SCAN+rVV10, 0.35 (39%) in optB88-vdW and 0.16 (18%) in RPBE. On average rev-vdW-DF2 put the 7 from the gas 0.56 eV (77%) too low, the 5 splittings on the surface 0.29 eV (31%) too low and the 3 recombinations 0.28 eV (22%) too high. In rev-vdW-DF2, 29 differences between them of over 0.2 eV (0.87 on average) were 58% off, and 86% had the right sign. So rev-vdW-DF2 missed our pass mark (0.2 eV and 25%, with differences under 50% off and 85% right in sign). RPBE met it. Trends between faces are barely tested. No measured case had a halogen, a precursor or a large ligand, or was on Mo or a silicide.", "In all 26 whole reactions that were checked against tabulated enthalpies (of metal halides, carbonyls and RuO₄), all four methods put the way from the gaseous precursor to the film too far uphill, by a mean 1.6 to 1.9 eV a molecule (47% to 57% of the mean size). Their spread doesn't show this error, and how it's shared among the steps is unknown.", "A random 162 steps were searched again on PET-MAD alone, about three times as hard and from another seed. In rev-vdW-DF2 its top was over 0.1 eV lower (about 14% of a typical barrier) in 24, and that much higher in 11. Only 10 of the lower ones were converged saddles that lead to the products, and those were at most 0.5 eV lower.", "As a test of the program alone, VASP made r²SCAN+rVV10 single points on the same structures for 1099 steps of smaller fragments without spin. Its barriers differed from our DFT code's by a mean 0.004 eV (0.6% of their mean size), and by at most 0.03."], "outcome": "The top is a saddle that was converged on DFT's forces, with a negative curvature along its mode. DFT relaxations from its two sides gave the structures before and after it. Those could stop at 0.05 eV/Å, so either may be a shelf and no true minimum. It's the highest point of a path of several stages, not all of which DFT followed. The reactants are still whole on both sides of this saddle, so it only changes how they're bound. A further search went on from there towards the products, and its top lies 0.59 eV lower in rev-vdW-DF2, though that is no converged saddle.", "top_above_the_reactants_eV": {"rev-vdW-DF2": 1.37, "r²SCAN+rVV10": 1.57, "optB88-vdW": 1.33, "RPBE": 1.48, "range": "0.24 eV, 17% of their mean size (0.24 eV without RPBE)"}, "reaction_energy_eV": {"rev-vdW-DF2": -1.03, "r²SCAN+rVV10": -1.08, "optB88-vdW": -0.85, "RPBE": -0.83, "range": "0.25 eV, 26% of their mean size (0.23 eV without RPBE)", "signs": "agree"}, "rates": {"about": "By transition-state theory, at kT/h over the highest in free energy of the top and the two sides, with no tunnelling, diffusion or count of equivalent paths. Where two fragments meet, a constant is per site, and is to be multiplied by both coverages. The adsorbate's atoms vibrate harmonically on a rigid slab, with imaginary modes and those under 50 cm⁻¹ raised to that, which understates the entropy of what is loosely bound.", "°C": [200, 300, 400], "forward": {"rev-vdW-DF2_zero_point_change_to_the_top_eV": -0.1, "rev-vdW-DF2_prefactor_over_the_top_at_300_°C_per_s": "4.8e+12", "log10_rate_constant_per_s": {"rev-vdW-DF2": [-0.9, 1.5, 3.2], "r²SCAN+rVV10": [-3.0, -0.2, 1.8], "optB88-vdW": [-0.4, 1.9, 3.6], "RPBE": [-2.1, 0.5, 2.4], "range": [2.6, 2.1, 1.8], "range_without_RPBE": [2.6, 2.1, 1.8]}}, "backward": {"rev-vdW-DF2_zero_point_change_to_the_top_eV": -0.17, "rev-vdW-DF2_prefactor_over_the_top_at_300_°C_per_s": "2.3e+13", "log10_rate_constant_per_s": {"rev-vdW-DF2": [-10.5, -6.3, -3.3], "r²SCAN+rVV10": [-13.1, -8.4, -5.1], "optB88-vdW": [-8.1, -4.3, -1.6], "RPBE": [-9.6, -5.5, -2.6], "range": [5.0, 4.1, 3.5], "range_without_RPBE": [5.0, 4.1, 3.5]}}}, "in_rev-vdW-DF2": {"apart": {"CoCp(CO)2*": "Co to 1 Co and 1 Si; C to 1 Co", "H*": "H to 1 Co and 1 Si", "Co(CO)2*": "Co to 3 Co and 4 Si; C to 1 Co", "CpH*": "C to 1 Co (×2); C to 1 Si (×2)"}, "along_the_path": {"before": {"eV_against_the_top_on_the_structures_mesh": -0.57, "parting_Co1–C6_Å": 2.12, "forming_C10–H16_Å": 2.6, "bonded": "Co to 1 Co and 1 Si; C to 1 Co and 2 Si; O to 1 Si; H to 1 Co and 1 Si"}, "top": {"eV_against_the_top_on_the_structures_mesh": 0.0, "parting_Co1–C6_Å": 2.07, "forming_C10–H16_Å": 2.76, "bonded": "Co to 1 Co and 1 Si; C to 1 Co and 1 Si; O to 1 Si; H to 1 Co and 1 Si"}, "after": {"eV_against_the_top_on_the_structures_mesh": -1.04, "parting_Co1–C6_Å": 2.23, "forming_C10–H16_Å": 2.68, "bonded": "Co to 1 Co and 1 Si; C to 1 Si; C to 1 Co and 1 Si; O to 1 Si; H to 1 Co"}}, "at_the_top": {"bonds_to_the_slab_Å": {"Co1–Si(s)": [2.29], "Co1–Co(s)": [2.7], "C12–Co(s)": [1.92], "C12–Si(s)": [2.0], "O13–Si(s)": [1.83], "H16–Co(s)": [1.57], "H16–Si(s)": [1.87]}, "own_bonds_Å": {"Co1–C4": 2.23, "C2–C4": 1.42, "Co1–C6": 2.07, "C4–C6": 1.44, "C6–C8": 1.45, "C2–C10": 1.43, "C8–C10": 1.39, "Co1–C12": 1.87, "C12–O13": 1.34, "Co1–C14": 1.71, "C14–O15": 1.16}, "bader_charge_e": -1.55, "bader_charges_e": {"Co1": 0.48, "C2": -0.08, "C4": -0.13, "C6": -0.14, "C8": -0.06, "C10": -0.04, "C12": -0.17, "O13": -1.25, "C14": 0.94, "O15": -1.11}, "work_function_eV": {"clean": 5.15, "with_it": 4.78}, "d_band_centre_of_the_bonded_atoms_when_clean_eV": -1.25, "largest_move_of_a_slab_atom_Å": 0.2, "wavenumbers_cm-1": "45i 51 61 70 102 111 116 142 161 183 241 312 338 360 383 430 465 496 532 559 570 576 594 729 759 800 809 830 873 886 979 996 1036 1046 1092 1099 1245 1307 1318 1392 1436 1602 1982 3106 3114 3132 3135 3146", "structure_Å": "Co1 0.00 0.00 1.85; C2 -2.28 -1.54 2.85; H3 -3.30 -1.67 2.51; C4 -1.71 -0.30 3.26; H5 -2.25 0.63 3.38; C6 -0.40 -0.58 3.79; H7 0.13 0.05 4.50; C8 -0.18 -2.01 3.65; H9 0.73 -2.53 3.93; C10 -1.33 -2.58 3.11; H11 -1.48 -3.63 2.87; C12 -0.65 1.62 1.17; O13 -0.13 2.77 1.61; C14 1.55 0.48 2.41; O15 2.53 0.85 2.90; H16 0.20 -2.09 0.86; Co(s) -0.07 1.14 -0.60; Si(s) 1.11 -0.71 -0.02; Si(s) -2.36 1.34 0.18; Si(s) 0.85 3.23 0.14; Co(s) -0.11 -2.54 -0.61"}}, "notes": ["Whatever has over nine atoms other than H is in a wider cell than the rest. Each energy is taken against its own cell's clean slab."], "run_times": ["a search for a fragment's poses with the learned potential PET-MAD (159 atoms): 2,742 s on 16 vCPUs (AMD EPYC).", "a search for a step's saddles with the learned potential PET-MAD, 2 runs (160 atoms): 8,572 to 14,613 s each on 16 vCPUs (AMD EPYC).", "rev-vdW-DF2 search for a saddle and its ends in our DFT code, with the learned potential PET-MAD choosing the steps, 2 runs (160 atoms): 4,553 to 15,257 s each on 16 vCPUs (AMD EPYC, Intel Xeon).", "rev-vdW-DF2 relaxation of a slab in our DFT code (144 atoms): 66 s on 16 vCPUs (AMD EPYC).", "rev-vdW-DF2 single point on a slab in our DFT code, with a search for lower electronic states, 3 runs (144 to 160 atoms): 41 to 964 s each on 16 vCPUs (AMD EPYC, Intel Xeon).", "r²SCAN+rVV10 single point on a slab in our DFT code, with a search for lower electronic states, 2 runs (144 to 160 atoms): 256 to 535 s each on 16 vCPUs (AMD EPYC).", "optB88-vdW single point on a slab in our DFT code, with a search for lower electronic states, 2 runs (144 to 160 atoms): 76 to 148 s each on 16 vCPUs (AMD EPYC).", "RPBE single point on a slab in our DFT code, with a search for lower electronic states, 2 runs (144 to 160 atoms): 65 to 103 s each on 16 vCPUs (AMD EPYC).", "searches for saddles and their ends with a learned potential, and not DFT (160 atoms): 34 s on one shared H100.", "rev-vdW-DF2 force constants of an adsorbate by finite differences in our DFT code, 3 runs (160 atoms): 1,097 to 1,422 s each on 16 vCPUs (AMD EPYC)."]}